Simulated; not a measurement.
{"formula": "C6H5Cu2N5", "space_group": "P2_1/c", "property": "point defect", "of": {"defect": "Si on N's site", "site": ["N", "4e", 0.3568, 0.6671, 0.8827]}, "method": {"name": "r²SCAN+rVV10 supercell at one k-point, searched from several starting structures in PBEsol, corrected for its size, and set against HSE06's band edges", "program": "VASP 6.6.1, with our DFT code for the band edges and the permittivity, and pydefect 0.10.1 for the correction", "known_error": "Twenty-four acceptors' levels were 0.26 eV from measured ones on average, and mostly too deep; formation energies were 0.5 eV off for Schottky and Frenkel pairs, nearly all in halides, and a like calculation of neutral oxygen vacancies was 0.8 eV off."}, "notes": ["Charges from +1 to −1 were calculated, in a supercell of 144 atoms whose images lie 10.1 Å apart. There, at one mean-value k-point, away from Γ, VASP relaxed eleven defect structures with PBEsol, and then, with r²SCAN+rVV10, the best at each charge that the defect held. A relaxation stops, often at its first step in the second functional, once it is predicted to gain under 4 meV more in the first or 8 meV in the second, and that gain is counted. One that runs out of steps may have up to 50 meV left. The size correction (after Kumagai and Oba) uses a static permittivity of 3.9 to 5.3 by axis. Of three sites it is on the one that is lowest at a charge of −1, by 2.03 and 2.39 eV in PBEsol. Its other charges were started only there, and on another site its levels may differ. Of the five sites that N has, only three were calculated.", "Only the nearest neighbours are listed, so longer bonds may be left out.", "The remaining notes are on the crystal's structure and ground state.", "The gap in r²SCAN+rVV10 is typically 20 to 30% too narrow, by our tests."], "caution": "Some of these results are doubtful; see the notes after them.", "structure": {"cell": {"a": 7.113, "b": 14.735, "c": 7.484, "beta": 92.36}, "sites": [["Cu", "4e", 0.0194, 0.0655, 0.0911], ["Cu", "4e", 0.4738, 0.0586, 0.6077], ["C", "4e", 0.0729, 0.7432, 0.9536], ["C", "4e", 0.1616, 0.0416, 0.8727], ["C", "4e", 0.1812, 0.6637, 0.935], ["C", "4e", 0.3242, 0.6731, 0.3616], ["C", "4e", 0.3388, 0.0466, 0.372], ["C", "4e", 0.4298, 0.7493, 0.8457], ["N", "4e", 0.1051, 0.239, 0.4923], ["N", "4e", 0.1456, 0.6749, 0.4137], ["N", "4e", 0.2089, 0.068, 0.2793], ["N", "4e", 0.2876, 0.0591, 0.7822], ["N", "4e", 0.3568, 0.6671, 0.8827], ["H", "4e", 0.1224, 0.5977, 0.9645], ["H", "4e", 0.1507, 0.1802, 0.4384], ["H", "4e", 0.1654, 0.2025, 0.9527], ["H", "4e", 0.382, 0.607, 0.3317], ["H", "4e", 0.4262, 0.2484, 0.1958]], "relaxed_in": "r²SCAN+rVV10", "starting_structure": "a measured one from the Crystallography Open Database"}, "values": {"stable_charges": null, "transition_levels": null, "formation_energy_with_fermi_level_at_valence_band_top_eV": null, "formation_energy_with_fermi_level_in_mid_gap_eV": null}, "ground_state": {"method": "r²SCAN+rVV10", "program": "our DFT code", "energy_above_hull_meV_per_atom": 219, "magnetic_order": "none"}, "notes_on_the_results": {"notes": ["The band edges are HSE06's, by our DFT code, 3.0 eV apart. Aligned by the mean electrostatic potential, HSE06's valence-band top lies 0.81 eV below r²SCAN+rVV10's, and its conduction-band bottom 0.37 eV above r²SCAN+rVV10's, whose gap is 1.82 eV with the supercell's settings. Unless it is said below, a deep level stays put while those edges move, so its depth changes by that edge's shift.", "The defect's levels aren't settled, since at a charge of +1 a run didn't finish or didn't settle.", "The study goes on without counting those runs of the defect, so none of the numbers below is settled. As the Fermi level rises through the gap, the defect's charge goes from 0 to −1. (0/−1) lies 1.37 eV above the valence-band top and 1.64 eV below the conduction-band bottom. A missing state could only deepen the acceptor level.", "At a charge of −1, it has 2 C at 1.79 Å and 1 Cu at 2.16 Å, where N had 2 C at 1.32 to 1.35 Å and 1 Cu at 2.00 Å, and one H atom has moved 0.8 Å away from the defect's site. At a charge of 0, with one unpaired electron and 53% of the atoms' spin on two Cu and one Si, it has 2 C at 1.76 Å, where N had 2 C at 1.32 to 1.35 Å.", "Formation energy, not settled: 5.20 eV with the Fermi level in mid-gap (5.33 eV at the valence-band top and 3.70 eV at the conduction-band bottom), with chemical potentials, counted from the elements at 0 K, of −3.00 eV for Si and −0.13 eV for N, in equilibrium with elemental C, solid C₃H₆N₆, solid NH₃ from the Materials Project and solid Si₂N₃H from Alexandria. By these energies the crystal can't form from H₂ and N₂ at 1000 K and 1 bar (−0.71 eV for H and −1.03 eV for N), so, of the growths that its competing phases allow, the one that needs the least of those gases is taken, whether or not it is the best. These energies put the crystal 219 meV per atom above its competing phases of other formulas, so it is taken as level with them, which narrows the chemical potentials' range or fixes them.", "At a charge of 0 the defect can capture an electron from the conduction-band bottom, which frees 1.64 eV. Its luminescence isn't settled, since its levels aren't, so these numbers are only for information. The atoms then move, by 2.4 amu^½ Å in mass-weighted distance, and give 0.24 eV to phonons, so the emission peaks at 1.39 eV. Of that relaxation, 0.05 eV is the correction for the cell's size, mostly for the ions' polarisation beyond it. The motion and its forces are only those within the cell. By the forces that set off that motion, the phonons' mean energy is 76 meV, and so the Huang–Rhys factor is 3.2. That makes the band 0.32 eV wide at half its height in the cold, and 0.34 eV at 300 K. The two states' parabolas cross 2.0 eV up, which is the classical barrier to capture without light. Any error in HSE06's gap passes into these energies.", "At a charge of +1 at least one starting structure didn't settle, or rearranged the whole cell, and is left out.", "The remaining notes are on the crystal's structure and ground state.", "Its volume ends 7% smaller and its cell's c ends 7% shorter than in the measured structure from which it began."]}, "run_times": {"this_property": ["Our DFT code, r²SCAN single point, 2 runs (72 atoms): 12 s (12 k-points) and 21 s (48 k-points) on 16 vCPUs (AMD EPYC).", "Our DFT code, r²SCAN single point with band energies, 4 runs (72 atoms): from 20 s (12 k-points, bands at 29 k-points) to 31 s (12 k-points, bands at 40 k-points) on 16 vCPUs, summing to 1.8 min.", "Our DFT code, HSE06 single point with band energies (72 atoms, 12 k-points, bands at 2 k-points): 4.9 min on 32 vCPUs (Intel Xeon).", "Our DFT code, r²SCAN DFPT Γ-point phonons, permittivity and Born charges with their ground state (72 atoms, 24 k-points, further k-points of its own for the field's response): 14 min on 16 vCPUs (Intel Xeon).", "pydefect, finite-size charge corrections, 11 runs: 2 to 4 s each on 4 vCPUs, summing to 32 s.", "Its runs, timed or not, include those on the perfect crystal, and any on an element, but not those behind its hull of competing phases."]}}